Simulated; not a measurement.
{"formula": "CoNiIr2", "space_group": "Cm", "property": "relaxed structure and formation energy", "method": {"name": "r²SCAN", "program": "our DFT code", "known_error": "On magnetic metals in our tests, it missed measured formation enthalpies by 0.08 eV per atom and volumes by 2% on average. Its competing phases and elements may have used any of our builds. Put on one zero, their energies agreed within 0.13 meV per atom in nine of ten, but about one magnetic run in fifty ended in another state."}, "notes": ["A learned potential took the relaxation's first steps, and DFT finished it. No distortion of lower symmetry was looked for, except any that an order of spins or orbitals brings, so the crystal may be unstable against one.", "The values with spin–orbit coupling rest on a further run, with no atom moved and the spins started along c. All the others leave it out. In our tests on six compounds, our DFT code and VASP differed by 0.01 eV per atom on average in the coupling's effect on the formation energy.", "The hull is built from a list of measured and predicted phases of these elements, in the same method. Most of those were relaxed by a learned potential and then loosely by DFT, which in a few left the potential's cell as it was.", "In our tests the cohesive energies of 22 transition metals missed by 0.4 eV per atom on average, and a compound carries its elements' errors in proportion.", "The states at the Fermi level are averaged over about 0.1 eV.", "A label such as Ir1 counts that element's sites, in the structure's order.", "The formation energy is relative to ferromagnetic fcc Co (lower in r²SCAN than its usual form), ferromagnetic fcc Ni and fcc Ir.", "Our list of phases has no other structure of this formula, so none was compared.", "r²SCAN puts the magnetic metals Cr, Fe and Co too low in energy beside many of their compounds, so one that has been made can seem unstable, most of all where that element is among its competing phases. In our tests, the formation energies of CoSb, Co₂P, Zr₂Co, HfCo₂, FeGe, FeSi and Cr₃Si lay about 0.1 to 0.2 eV per atom above measured ones, but those of Pt's alloys with Cr or Fe (CrPt₃, FePt, FePt₃ and Fe₃Pt) lay about as far below.", "r²SCAN can give a metal moments that are too large, or that the real one lacks, and can choose the wrong order."], "structure": {"cell": {"a": 8.684, "b": 2.67, "c": 4.416, "beta": 100.49}, "sites": [["Co", "2a", 0, 0, 0], ["Ni", "2a", 0.2502, 0, 0.7614], ["Ir", "2a", 0.4996, 0, 0.5085], ["Ir", "2a", 0.7498, 0, 0.2534]], "relaxed_in": "r²SCAN", "before_relaxation": {"source": "a calculated one from the Alexandria database", "space_group": "Cm", "cell": {"a": 8.734, "b": 2.681, "c": 4.448, "beta": 100.58}, "sites": [["Co", "2a", 0, 0, 0], ["Ni", "2a", 0.2505, 0, 0.7624], ["Ir", "2a", 0.4989, 0, 0.5056], ["Ir", "2a", 0.7483, 0, 0.2543]]}}, "values": {"formation_energy_eV_per_atom": 0.04, "energy_above_hull_meV_per_atom": 54, "cohesive_energy_eV_per_atom": 5.87, "band_gap_eV": 0.0, "states_at_fermi_level_per_eV_per_atom": 1.17, "unenhanced_sommerfeld_coefficient_mJ_per_K2_per_mol_of_atoms": 2.75, "density_g_per_cm3": 16.56, "volume_Å3_per_atom": 12.59, "magnetic_order": "antiferromagnetic", "kind_of_order_is_decided_in_this_method": true, "net_moment_μB_per_formula_unit": 0.0, "formation_energy_with_spin_orbit_eV_per_atom": 0.03, "band_gap_with_spin_orbit_eV": 0.0, "states_at_fermi_level_with_spin_orbit_per_eV_per_atom": 1.18, "dimensions_of_bonding": 3, "is_polar": true, "nearest_neighbours_Å": {"Co–Ir": 2.55, "Ni–Ir": 2.55}, "neighbours": {"Co": "7 Ir (2 at 2.55, 2 at 2.61 and 3 at 2.62 Å), 3 Ni (1 at 2.58 and 2 at 2.60 Å) and 2 Co at 2.67 Å [cuboctahedron]", "Ni": "7 Ir (2 at 2.55, 3 at 2.61 and 2 at 2.62 Å), 3 Co (1 at 2.58 and 2 at 2.60 Å) and 2 Ni at 2.67 Å [cuboctahedron]", "Ir1": "4 Co (2 at 2.55 and 2 at 2.61 Å), 3 Ni (1 at 2.61 and 2 at 2.62 Å) and 5 Ir (3 at 2.62 and 2 at 2.67 Å) [cuboctahedron]", "Ir2": "4 Ni (2 at 2.55 and 2 at 2.61 Å), 3 Co at 2.62 Å and 5 Ir (3 at 2.62 and 2 at 2.67 Å) [cuboctahedron]"}, "lowest_mixture_of_other_formulas": [{"formula": "Co3Ni", "space_group": "P6_3/mmc", "share_of_atoms": 0.333, "formation_energy_eV_per_atom": -0.021, "structure_is_from": "the Materials Project"}, {"formula": "NiIr", "space_group": "I4_1/amd", "share_of_atoms": 0.333, "formation_energy_eV_per_atom": -0.021, "structure_is_from": "Alexandria"}, {"formula": "Ir", "share_of_atoms": 0.333}], "energy_above_that_mixture_meV_per_atom": 54}, "run_times": {"relaxation_and_ground_state": ["The learned potential PET-OMat, first guess at the structure, which DFT may not use (4 atoms): 9 s on 4 vCPUs (AMD EPYC).", "Our DFT code, r²SCAN single point, 6 runs (4 atoms): from 14 s (192 k-points, spin-polarised) to 43 s (960 k-points, spin-polarised, light settings) on 4 vCPUs (Intel Xeon), summing to 3.1 min.", "Our DFT code, r²SCAN single point, 10 runs (spin-polarised): from 14 s (8 atoms, 486 k-points, light settings) to 2.3 min (16 atoms, 240 k-points, light settings) on 16 vCPUs (Intel Xeon), summing to 9.6 min.", "Our DFT code, r²SCAN relaxation, 4 runs (spin-polarised): from 23 s (4 atoms, 784 k-points, 5 steps) to 96 s (4 atoms, 4,320 k-points, 5 steps) on 16 vCPUs (Intel Xeon), summing to 3.2 min.", "Our DFT code, r²SCAN single point with band energies (8 atoms, 960 k-points, bands at 590 k-points, spin-polarised): 97 s on 16 vCPUs (Intel Xeon).", "Our DFT code, r²SCAN single point with density of states (8 atoms, 225 k-points, 1,800-point k-mesh for the density of states, spin-polarised): 49 s on 16 vCPUs (Intel Xeon).", "Our DFT code, r²SCAN+SOC single point with density of states (8 atoms, 225 k-points, 1,800-point k-mesh for the density of states): 3.0 min on 16 vCPUs (Intel Xeon).", "Together these used 5.1 vCPU-hours."]}}